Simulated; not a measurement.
{"formula": "RbBrCl", "space_group": "I4/mmm", "property": "spin–orbit splittings at the band edges", "method": {"name": "r²SCAN with spin–orbit coupling", "program": "dft", "known_error": "In our tests on 11 semiconductors with no atom heavier than tellurium, r²SCAN's split-off energies were typically 5% under the measured ones (in Carrier and Wei, arXiv:cond-mat/0403409), while its gaps are usually too narrow, and its spin splittings have had only one test against measurement (Sakano et al., arXiv:1205.3005)."}, "notes": ["The bands, and so the gap, were made self-consistent with spin–orbit coupling, with no atom moved.", "The crystal has an inversion, which with time reversal keeps every level twofold, so no band's spins are split.", "Coordinates of k are in the reciprocal axes of the conventional cell.", "The remaining notes are on the crystal's structure and ground state.", "The gap of a halide in r²SCAN+rVV10 is typically 25 to 35% too narrow, by our tests."], "values": {"r²SCAN_gap_without_the_coupling_eV": 2.67, "r²SCAN_gap_with_the_coupling_eV": 2.56, "valence_top_at": "zone-boundary point k = (0, 0, 1)", "conduction_bottom_at": "zone-boundary point k = (0, 0, 1)", "valence_spin_splitting_meV": 0, "valence_spin_splitting_coefficient_α_eV_Å": 0, "conduction_spin_splitting_meV": 0, "conduction_spin_splitting_coefficient_α_eV_Å": 0}, "structure": {"cell": {"a": 4.467, "c": 21.244}, "sites": [["Rb", "4e", 0, 0, 0.1557], ["Br", "4e", 0, 0, 0.4426], ["Cl", "4e", 0, 0, 0.3097]], "relaxed_in": "r²SCAN+rVV10", "starting_structure": "a calculated one from the Alexandria database"}, "ground_state": {"method": "r²SCAN+rVV10", "program": "dft", "energy_above_hull_meV_per_atom": 21, "magnetic_order": "none"}, "notes_on_the_results": {"notes": ["Without the coupling, neither edge is a threefold level that lies clear of the other bands, so no split-off energy is given.", "The remaining notes are on the crystal's structure and ground state.", "The crystal's relaxation began in space group C2/m with 6 atoms in the primitive cell, and ended within 0.03 Å of the higher symmetry of space group I4/mmm."]}, "run_times": {"this_property": ["r²SCAN single point, 2 runs (6 atoms): 5 s (48 k-points) and 13 s (200 k-points) on 4 vCPUs (Intel Xeon).", "r²SCAN single point with band energies, 2 runs (6 atoms, 48 k-points): 9 s (bands at 25 k-points) and 16 s (bands at 105 k-points) on 4 vCPUs (Intel Xeon).", "r²SCAN+SOC single point with band energies (6 atoms, 48 k-points, with a search for the band edges over many further k-points): 8 s on 16 vCPUs (Intel Xeon).", "Together these used 5.0 vCPU-minutes."]}}